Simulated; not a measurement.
{"formula": "Li12UN6", "space_group": "R-3", "property": "effective masses", "method": {"name": "r²SCAN without spin–orbit coupling or phonons, as the bare bands' conductivity masses, averaged over each edge's carriers at 300 K", "program": "The DFT code and BoltzTraP2 26.3.1"}, "notes": ["A carrier's mass is the harmonic mean over directions.", "The distance to the next band is the least at one k-point, among the states within 0.1 eV of the edge.", "In reality an actinide's 5f bands are much changed by spin–orbit coupling and by correlation, which are left out, so the figures for any edge that is made of them are only a rough guide.", "Coordinates of k are in the reciprocal axes of the conventional cell.", "The remaining notes are on the crystal's structure and ground state.", "In our tests against measurement, r²SCAN bound U₂N₃ too strongly, by 0.12 to 0.15 eV per atom, though it had UN's formation energy right.", "The gap in r²SCAN is typically 20 to 30% too narrow, by our tests.", "With spin–orbit coupling a gap in r²SCAN is usually too narrow, so it needn't be nearer the real one than the gap without."], "caution": "Some of these results are doubtful; see the notes after them.", "structure": {"cell": {"a": 11.184, "c": 5.555}, "sites": [["Li", "18f", 0.0344, 0.1781, 0.3926], ["Li", "18f", 0.0437, 0.5786, 0.6564], ["U", "3a", 0, 0, 0], ["N", "18f", 0.033, 0.1765, 0.7673]], "relaxed_in": "r²SCAN", "starting_structure": "a guess, made by putting other elements into another crystal's structure, and relaxing or resizing it with learned potentials"}, "values": {"electron_mass_mₑ": 4.7, "electron_masses_by_direction_mₑ": {"in the ab plane": 7.4, "along c": 2.7}, "electron_density_of_states_mass_mₑ": 8.0, "effective_density_of_conduction_states_at_300_K_per_cm3": 5.6e+20, "conduction_bottom_at": "near k = (0, 0, 0.52)", "distance_to_the_next_conduction_band_eV": 0.81, "hole_mass_mₑ": 2.1, "hole_masses_by_direction_mₑ": {"in the ab plane": 2.9, "along c": 1.3}, "hole_density_of_states_mass_mₑ": 3.5, "effective_density_of_valence_states_at_300_K_per_cm3": 1.6e+20, "valence_top_at": "near k = (0, 1, 0.05)", "distance_to_the_next_valence_band_eV": 0.01}, "ground_state": {"method": "r²SCAN", "program": "dft", "energy_above_hull_meV_per_atom": 0, "magnetic_order": "none"}, "notes_on_the_results": {"on_the_method": {"known_error": "We have no test on bands as narrow as its electrons', whose masses depend strongly on the functional, and whose real carriers often hop as small polarons."}}, "run_times": {"this_property": ["r²SCAN single point with band energies, 5 runs (19 atoms, 54 k-points): from 4 s (bands at 251 k-points) to 17 s (bands at 320 k-points) on 16 vCPUs, summing to 48 s.", "r²SCAN single point with band energies (19 atoms, 54 k-points, bands at 1 k-point): 8 s on 4 vCPUs (Intel Xeon).", "BoltzTraP2, band interpolation and Boltzmann transport (19 atoms, 6 bands, 563 irreducible k-points): 12 s on 4 vCPUs (AMD EPYC).", "Together these used 14 vCPU-minutes."]}}